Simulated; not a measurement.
{"formula": "Mn20Si12C", "space_group": "P2/m", "property": "electric field gradients and quadrupole couplings", "method": {"name": "r²SCAN", "program": "dft", "known_error": "In our tests on 74 crystals, none a known magnet or with a U, 83 quadrupole couplings lay typically 10% from the measured ones, but small ones can be far off, and in four salts with nearly degenerate d orbitals Fe's Mössbauer splittings were mostly 1.6 to 3 times too large."}, "notes": ["The gradients are for atoms at rest. Vzz is the tensor's principal value of largest size. A coupling is the size of eQVzz/h, for the isotope's tabulated quadrupole moment Q (Stone, IAEA, INDC(NDS)-0833, 2021). A site's number counts its element's sites in the structure's order.", "The gradients are those of the magnetic state, whose order, uneven filling of the orbitals or slight distortion can give a site a gradient or an asymmetry that the structure's symmetry forbids. Where it makes a site's atoms differ, the largest is given. An NQR line leaves out the hyperfine field of that order, which would split it.", "The remaining notes are on the crystal's structure and ground state.", "r²SCAN can give a metal moments that are too large, or that the real one lacks, and can choose the wrong order.", "r²SCAN's large moments on Mn made several metals' volumes over 5% too large in our tests."], "caution": "Some of these results are doubtful; see the notes after them.", "structure": {"cell": {"a": 4.816, "b": 12.028, "c": 6.952, "beta": 90.02}, "sites": [["Mn", "2i", 0, 0.3303, 0], ["Mn", "2j", 0.5, 0.3358, 0], ["Mn", "2k", 0, 0.1643, 0.5], ["Mn", "2l", 0.5, 0.1687, 0.5], ["Mn", "2m", 0.2427, 0, 0.2367], ["Mn", "2n", 0.2546, 0.5, 0.7424], ["Mn", "4o", 0.2442, 0.1181, 0.8803], ["Mn", "4o", 0.2488, 0.3792, 0.3804], ["Si", "2m", 0.2656, 0, 0.5939], ["Si", "2n", 0.2427, 0.5, 0.1003], ["Si", "4o", 0.2515, 0.2985, 0.7015], ["Si", "4o", 0.2617, 0.2016, 0.2014], ["C", "1a", 0, 0, 0]], "relaxed_in": "r²SCAN", "starting_structure": "a calculated one from the Materials Project"}, "values": {"sites": {"Mn1": {"Vzz_1e21_V_per_m2": -7.04, "asymmetry": 0.03, "Vzz_axis": "along a (towards a neighbouring Mn)", "isotope": "55Mn", "quadrupole_coupling_size_MHz": 56.2, "highest_NQR_line_MHz": 16.8}, "Mn2": {"Vzz_1e21_V_per_m2": -6.89, "asymmetry": 0.09, "Vzz_axis": "along a (towards a neighbouring Mn)", "isotope": "55Mn", "quadrupole_coupling_size_MHz": 55.0, "highest_NQR_line_MHz": 16.5}, "Mn3": {"Vzz_1e21_V_per_m2": -7.24, "asymmetry": 0.04, "Vzz_axis": "along a (towards a neighbouring Mn)", "isotope": "55Mn", "quadrupole_coupling_size_MHz": 57.7, "highest_NQR_line_MHz": 17.3}, "Mn4": {"Vzz_1e21_V_per_m2": -6.46, "asymmetry": 0.07, "Vzz_axis": "along a (towards a neighbouring Mn)", "isotope": "55Mn", "quadrupole_coupling_size_MHz": 51.5, "highest_NQR_line_MHz": 15.4}, "Mn5": {"Vzz_1e21_V_per_m2": 1.38, "asymmetry": 0.53, "Vzz_axis": "at 77° to its shortest bond (to C)", "isotope": "55Mn", "quadrupole_coupling_size_MHz": 11.0, "highest_NQR_line_MHz": 3.15}, "Mn6": {"Vzz_1e21_V_per_m2": -1.73, "asymmetry": 0.71, "Vzz_axis": "along b (towards a neighbouring Si)", "isotope": "55Mn", "quadrupole_coupling_size_MHz": 13.8, "highest_NQR_line_MHz": 3.84}, "Mn7": {"Vzz_1e21_V_per_m2": 1.37, "asymmetry": 0.43, "Vzz_axis": "at 75° to its shortest bond (to C)", "isotope": "55Mn", "quadrupole_coupling_size_MHz": 10.9, "highest_NQR_line_MHz": 3.16}, "Mn8": {"Vzz_1e21_V_per_m2": -1.79, "asymmetry": 0.53, "Vzz_axis": "towards a neighbouring Si", "isotope": "55Mn", "quadrupole_coupling_size_MHz": 14.2, "highest_NQR_line_MHz": 4.07}, "Si1": {"Vzz_1e21_V_per_m2": -3.6, "asymmetry": 0.92}, "Si2": {"Vzz_1e21_V_per_m2": 3.37, "asymmetry": 0.86}, "Si3": {"Vzz_1e21_V_per_m2": 3.47, "asymmetry": 0.95}, "Si4": {"Vzz_1e21_V_per_m2": -3.54, "asymmetry": 0.97}, "C": {"Vzz_1e21_V_per_m2": -0.48, "asymmetry": 0.35}}}, "ground_state": {"method": "r²SCAN", "program": "dft", "energy_above_hull_meV_per_atom": 3, "magnetic_order": "ferromagnetic"}, "notes_on_the_results": {"notes": ["By Löwdin's projections, Mn1's d orbitals hold 6.02 electrons, and dxy + dx²−y² − (dxz + dyz)/2 − dz² is −0.10, with z along the axis of Vzz; Mn2's d orbitals hold 6.03 electrons, and dxy + dx²−y² − (dxz + dyz)/2 − dz² is −0.09, with z along the axis of Vzz; Mn3's d orbitals hold 5.98 electrons, and dxy + dx²−y² − (dxz + dyz)/2 − dz² is −0.09, with z along the axis of Vzz. These counts move charge from anions to cations, so they compare only between sites with like neighbours, and to about 0.03 electron. A positive imbalance makes Vzz more positive, but uneven p orbitals, which aren't counted, often outweigh it.", "At Si1, Si2, Si3, Si4 and C, a coarser mesh of k-points may change the gradient by up to a quarter, or by 0.04 × 10²¹ V/m² where it is small.", "Where the asymmetry is near 1, Vzz's sign and axis say little."]}, "run_times": {"this_property": ["r²SCAN single point with electric field gradients, 2 runs (33 atoms, spin-polarised): 3.0 min (240 k-points) and 3.1 min (144 k-points) on 16 vCPUs (Intel Xeon).", "r²SCAN single point (33 atoms, 210 k-points, spin-polarised): 5.0 min on 16 vCPUs (Intel Xeon).", "Together these used 3.0 vCPU-hours."]}}